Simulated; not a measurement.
{"series": "Ions by the loss of NtBu from Mo(NtBu)X2, in the gas", "what_changes": "the ligand X", "about": "These values are gathered from the members' own records, and the series may have further members that aren't given here. A pair of members is compared in the methods that have both. The methods disagree on it if two put it in opposite orders, each by more than any stated margin, and it's otherwise too close to tell if one is within that margin. Signs are counted likewise. A percentage is null where the mean size is within the margin. Agreement between methods doesn't show that they're right.", "quantities": [{"quantity": "the threshold at 0 K of dissociative attachment, with the electron on what is lost, in eV", "methods_and_checks": ["A threshold is the least energy that an electron has to bring for the parts at rest, with no barrier or resonance calculated, and a negative one means that the step gives out energy. Single points in PySCF, in a triple-zeta basis with diffuse functions (quadruple zeta for CCSD(T)), on ωB97X-D3(BJ) structures, with a shared spin–orbit shift and, unless the value is vertical, zero-point energy. A member may never have been made. Each ion has the lowest form that any start reached. Other isomers weren't searched for, and may lie lower. Thresholds of attachment aren't checked against measurements."], "members": [{"member": "e⁻ + Mo(NtBu)H2 → MoH2 + NtBu⁻ (X = H)", "ωB97M-V": 4.11, "PBE0-D3(BJ)": 4.07, "r²SCAN-D4": 4.02, "B2GP-PLYP-D3(BJ)": 4.55, "CCSD(T)": 4.43}, {"member": "e⁻ + Mo(NtBu)Me2 → MoMe2 + NtBu⁻ (X = Me)", "ωB97M-V": 4.14, "PBE0-D3(BJ)": 4.12, "r²SCAN-D4": 4.05, "B2GP-PLYP-D3(BJ)": 4.56}, {"member": "e⁻ + Mo(NtBu)F2 → MoF2 + NtBu⁻ (X = F)", "ωB97M-V": 4.5, "PBE0-D3(BJ)": 4.57, "r²SCAN-D4": 4.56, "B2GP-PLYP-D3(BJ)": 4.93}, {"member": "e⁻ + Mo(NtBu)Cl2 → MoCl2 + NtBu⁻ (X = Cl)", "ωB97M-V": 4.51, "PBE0-D3(BJ)": 4.58, "r²SCAN-D4": 4.57, "B2GP-PLYP-D3(BJ)": 5.05}, {"member": "e⁻ + Mo(NtBu)Br2 → MoBr2 + NtBu⁻ (X = Br)", "ωB97M-V": 4.51, "PBE0-D3(BJ)": 4.59, "r²SCAN-D4": 4.57, "B2GP-PLYP-D3(BJ)": 5.08}, {"member": "e⁻ + Mo(NtBu)(NH2)2 → Mo(NH2)2 + NtBu⁻ (X = NH2, amido)", "note": "The methods disagree on the spin of Mo(NtBu)(NH2)2: the triplet is lower in PBE0-D3(BJ) and r²SCAN-D4, by up to 0.17 eV. The relaxed Mo(NtBu)(NH2)2 is taken as the singlet in every method.", "ωB97M-V": 4.17, "PBE0-D3(BJ)": 3.99, "r²SCAN-D4": 4.01, "B2GP-PLYP-D3(BJ)": 4.74}, {"member": "e⁻ + Mo(NtBu)(NMe2)2 → Mo(NMe2)2 + NtBu⁻ (X = NMe2, dimethylamido)", "note": "The methods disagree on the spin of Mo(NtBu)(NMe2)2: the triplet is lower in PBE0-D3(BJ), by up to 0.02 eV. The relaxed Mo(NtBu)(NMe2)2 is taken as the singlet in every method. The double hybrid lies 0.62 eV outside the other functionals' range for this value. Either side may be wrong, as where one determinant describes a species badly.", "ωB97M-V": 4.33, "PBE0-D3(BJ)": 4.14, "r²SCAN-D4": 4.15, "B2GP-PLYP-D3(BJ)": 4.95}, {"member": "e⁻ + Mo(NtBu)(OH)2 → Mo(OH)2 + NtBu⁻ (X = OH, hydroxo)", "note": "The methods disagree on the spin of Mo(NtBu)(OH)2: the triplet is lower in PBE0-D3(BJ) and r²SCAN-D4, by up to 0.09 eV. The relaxed Mo(NtBu)(OH)2 is taken as the singlet in every method.", "ωB97M-V": 4.46, "PBE0-D3(BJ)": 4.32, "r²SCAN-D4": 4.36, "B2GP-PLYP-D3(BJ)": 5.0}], "agreement": {"margin": 0.05, "all methods": {"on_each_member's_sign": {"agree": 8, "disagree": 0}, "on_each_pair's_order": {"agree": 16, "disagree": 3, "too_close_to_tell": 9}}, "PBE0-D3(BJ) against ωB97M-V": {"on_each_member's_sign": {"agree": 8, "disagree": 0}, "on_each_pair's_order": {"agree": 18, "disagree": 1, "too_close_to_tell": 9}, "mean_difference": -0.0437, "mean_absolute_difference_as_percent_of_the_mean_size": 2.3, "mean_absolute_difference_in_changes_between_members_as_percent_of_their_mean_size": 65.7}, "r²SCAN-D4 against ωB97M-V": {"on_each_member's_sign": {"agree": 8, "disagree": 0}, "on_each_pair's_order": {"agree": 19, "disagree": 0, "too_close_to_tell": 9}, "mean_difference": -0.055, "mean_absolute_difference_as_percent_of_the_mean_size": 2.3, "mean_absolute_difference_in_changes_between_members_as_percent_of_their_mean_size": 56.5}, "B2GP-PLYP-D3(BJ) against ωB97M-V": {"on_each_member's_sign": {"agree": 8, "disagree": 0}, "on_each_pair's_order": {"agree": 18, "disagree": 0, "too_close_to_tell": 10}, "mean_difference": 0.516, "mean_absolute_difference_as_percent_of_the_mean_size": 11.9, "mean_absolute_difference_in_changes_between_members_as_percent_of_their_mean_size": 43.2}}}, {"quantity": "the threshold at 0 K of dissociative ionisation, in eV", "methods_and_checks": ["A threshold is the least energy that an electron has to bring for the parts at rest, with no barrier or resonance calculated, and a negative one means that the step gives out energy. Single points in PySCF, in a triple-zeta basis with diffuse functions (quadruple zeta for CCSD(T)), on ωB97X-D3(BJ) structures, with a shared spin–orbit shift and, unless the value is vertical, zero-point energy. A member may never have been made. Each ion has the lowest form that any start reached. Other isomers weren't searched for, and may lie lower. The check that follows covers only the members that are marked as within it. On 16 measured thresholds of dissociative ionisation (of halomethanes, three hydrides and three carbonyls), ωB97M-V is off by a mean of 0.25 eV (2.1%), which passes the limit of 3% that was set beforehand, as do its trends."], "members": [{"member": "e⁻ + Mo(NtBu)H2 → MoH2⁺ (rearranged) + NtBu + 2 e⁻ (X = H)", "note": "MoH2⁺ has 1 new H–H contact at a bonding distance (0.77 Å). So this value isn't comparable with an intact ion's. ωB97M-V is 0.39 eV from CCSD(T) for this value, so the main value is unsure. CCSD(T) is unsure, since its triples move it by 0.84 eV for this value.", "ωB97M-V": 11.38, "PBE0-D3(BJ)": 11.38, "r²SCAN-D4": 11.63, "B2GP-PLYP-D3(BJ)": 11.76, "CCSD(T)": 11.77}, {"member": "e⁻ + Mo(NtBu)Me2 → MoMe2⁺ + NtBu + 2 e⁻ (X = Me)", "ωB97M-V": 11.73, "PBE0-D3(BJ)": 11.72, "r²SCAN-D4": 11.87, "B2GP-PLYP-D3(BJ)": 12.18}, {"member": "e⁻ + Mo(NtBu)F2 → MoF2⁺ + NtBu + 2 e⁻ (X = F)", "ωB97M-V": 13.45, "PBE0-D3(BJ)": 13.55, "r²SCAN-D4": 13.73, "B2GP-PLYP-D3(BJ)": 13.92}, {"member": "e⁻ + Mo(NtBu)Cl2 → MoCl2⁺ + NtBu + 2 e⁻ (X = Cl)", "ωB97M-V": 13.48, "PBE0-D3(BJ)": 13.42, "r²SCAN-D4": 13.38, "B2GP-PLYP-D3(BJ)": 13.85}, {"member": "e⁻ + Mo(NtBu)Br2 → MoBr2⁺ + NtBu + 2 e⁻ (X = Br)", "ωB97M-V": 13.33, "PBE0-D3(BJ)": 13.21, "r²SCAN-D4": 13.16, "B2GP-PLYP-D3(BJ)": 13.63}, {"member": "e⁻ + Mo(NtBu)(NH2)2 → Mo(NH2)2⁺ + NtBu + 2 e⁻ (X = NH2, amido)", "note": "The methods disagree on the spin of Mo(NtBu)(NH2)2: the triplet is lower in PBE0-D3(BJ) and r²SCAN-D4, by up to 0.17 eV. The relaxed Mo(NtBu)(NH2)2 is taken as the singlet in every method.", "ωB97M-V": 11.29, "PBE0-D3(BJ)": 11.01, "r²SCAN-D4": 11.08, "B2GP-PLYP-D3(BJ)": 11.78}, {"member": "e⁻ + Mo(NtBu)(NMe2)2 → Mo(NMe2)2⁺ + NtBu + 2 e⁻ (X = NMe2, dimethylamido)", "note": "The methods disagree on the spin of Mo(NtBu)(NMe2)2: the triplet is lower in PBE0-D3(BJ), by up to 0.02 eV. The relaxed Mo(NtBu)(NMe2)2 is taken as the singlet in every method.", "ωB97M-V": 10.45, "PBE0-D3(BJ)": 10.12, "r²SCAN-D4": 10.13, "B2GP-PLYP-D3(BJ)": 10.87}, {"member": "e⁻ + Mo(NtBu)(OH)2 → Mo(OH)2⁺ + NtBu + 2 e⁻ (X = OH, hydroxo)", "note": "The methods disagree on the spin of Mo(NtBu)(OH)2: the triplet is lower in PBE0-D3(BJ) and r²SCAN-D4, by up to 0.09 eV. The relaxed Mo(NtBu)(OH)2 is taken as the singlet in every method.", "ωB97M-V": 11.8, "PBE0-D3(BJ)": 11.6, "r²SCAN-D4": 11.66, "B2GP-PLYP-D3(BJ)": 12.21}], "agreement": {"margin": 0.05, "all methods": {"on_each_member's_sign": {"agree": 8, "disagree": 0}, "on_each_pair's_order": {"agree": 24, "disagree": 1, "too_close_to_tell": 3}}, "PBE0-D3(BJ) against ωB97M-V": {"on_each_member's_sign": {"agree": 8, "disagree": 0}, "on_each_pair's_order": {"agree": 26, "disagree": 1, "too_close_to_tell": 1}, "mean_difference": -0.112, "mean_absolute_difference_as_percent_of_the_mean_size": 1.1, "mean_absolute_difference_in_changes_between_members_as_percent_of_their_mean_size": 13.3}, "r²SCAN-D4 against ωB97M-V": {"on_each_member's_sign": {"agree": 8, "disagree": 0}, "on_each_pair's_order": {"agree": 25, "disagree": 1, "too_close_to_tell": 2}, "mean_difference": -0.0337, "mean_absolute_difference_as_percent_of_the_mean_size": 1.7, "mean_absolute_difference_in_changes_between_members_as_percent_of_their_mean_size": 19.7}, "B2GP-PLYP-D3(BJ) against ωB97M-V": {"on_each_member's_sign": {"agree": 8, "disagree": 0}, "on_each_pair's_order": {"agree": 25, "disagree": 0, "too_close_to_tell": 3}, "mean_difference": 0.411, "mean_absolute_difference_as_percent_of_the_mean_size": 3.4, "mean_absolute_difference_in_changes_between_members_as_percent_of_their_mean_size": 5.4}}}, {"quantity": "the threshold at 0 K of dissociative attachment, with the electron on what remains, in eV", "methods_and_checks": ["A threshold is the least energy that an electron has to bring for the parts at rest, with no barrier or resonance calculated, and a negative one means that the step gives out energy. Single points in PySCF, in a triple-zeta basis with diffuse functions (quadruple zeta for CCSD(T)), on ωB97X-D3(BJ) structures, with a shared spin–orbit shift and, unless the value is vertical, zero-point energy. A member may never have been made. Each ion has the lowest form that any start reached. Other isomers weren't searched for, and may lie lower. Thresholds of attachment aren't checked against measurements."], "members": [{"member": "e⁻ + Mo(NtBu)H2 → MoH2⁻ + NtBu (X = H)", "note": "CCSD(T) is unsure, since its triples move it by 0.65 eV for this value.", "ωB97M-V": 3.37, "PBE0-D3(BJ)": 3.28, "r²SCAN-D4": 3.34, "B2GP-PLYP-D3(BJ)": 3.87, "CCSD(T)": 3.68}, {"member": "e⁻ + Mo(NtBu)Me2 → MoMe2⁻ + NtBu (X = Me)", "note": "The methods disagree on the spin of MoMe2⁻: the quartet is lower in ωB97M-V, by up to 0.02 eV. The relaxed MoMe2⁻ is taken as the sextet in every method.", "ωB97M-V": 3.89, "PBE0-D3(BJ)": 3.85, "r²SCAN-D4": 3.98, "B2GP-PLYP-D3(BJ)": 4.32}, {"member": "e⁻ + Mo(NtBu)F2 → MoF2⁻ + NtBu (X = F)", "note": "The quartet of MoF2⁻ lies too close to its sextet to be sure of its spin.", "ωB97M-V": 3.49, "PBE0-D3(BJ)": 3.38, "r²SCAN-D4": 3.51, "B2GP-PLYP-D3(BJ)": 3.81}, {"member": "e⁻ + Mo(NtBu)Cl2 → MoCl2⁻ + NtBu (X = Cl)", "ωB97M-V": 2.43, "PBE0-D3(BJ)": 2.4, "r²SCAN-D4": 2.52, "B2GP-PLYP-D3(BJ)": 2.93}, {"member": "e⁻ + Mo(NtBu)Br2 → MoBr2⁻ + NtBu (X = Br)", "ωB97M-V": 2.2, "PBE0-D3(BJ)": 2.2, "r²SCAN-D4": 2.32, "B2GP-PLYP-D3(BJ)": 2.76}, {"member": "e⁻ + Mo(NtBu)(NH2)2 → Mo(NH2)2⁻ + NtBu (X = NH2, amido)", "note": "The methods disagree on the spin of Mo(NtBu)(NH2)2: the triplet is lower in PBE0-D3(BJ) and r²SCAN-D4, by up to 0.17 eV. The relaxed Mo(NtBu)(NH2)2 is taken as the singlet in every method. In the reference determinant of B2GP-PLYP-D3(BJ), Mo(NH2)2⁻ is a mixture of spins (⟨S²⟩ is 4.19, against 3.75 for a pure quartet), which makes B2GP-PLYP-D3(BJ) less sure.", "ωB97M-V": 3.91, "PBE0-D3(BJ)": 3.9, "r²SCAN-D4": 4.04, "B2GP-PLYP-D3(BJ)": 4.57}, {"member": "e⁻ + Mo(NtBu)(NMe2)2 → Mo(NMe2)2⁻ + NtBu (X = NMe2, dimethylamido)", "note": "The methods disagree on the spin of Mo(NtBu)(NMe2)2: the triplet is lower in PBE0-D3(BJ), by up to 0.02 eV. The relaxed Mo(NtBu)(NMe2)2 is taken as the singlet in every method. In the reference determinant of B2GP-PLYP-D3(BJ), Mo(NMe2)2⁻ is a mixture of spins (⟨S²⟩ is 4.14, against 3.75 for a pure quartet), which makes B2GP-PLYP-D3(BJ) less sure.", "ωB97M-V": 4.01, "PBE0-D3(BJ)": 4.03, "r²SCAN-D4": 4.18, "B2GP-PLYP-D3(BJ)": 4.78}, {"member": "e⁻ + Mo(NtBu)(OH)2 → Mo(OH)2⁻ + NtBu (X = OH, hydroxo)", "note": "The methods disagree on the spin of Mo(NtBu)(OH)2: the triplet is lower in PBE0-D3(BJ) and r²SCAN-D4, by up to 0.09 eV. The relaxed Mo(NtBu)(OH)2 is taken as the singlet in every method. In the reference determinant of B2GP-PLYP-D3(BJ), Mo(OH)2⁻ is a mixture of spins (⟨S²⟩ is 4.06, against 3.75 for a pure quartet), which makes B2GP-PLYP-D3(BJ) less sure.", "ωB97M-V": 3.9, "PBE0-D3(BJ)": 3.94, "r²SCAN-D4": 4.12, "B2GP-PLYP-D3(BJ)": 4.52}], "agreement": {"margin": 0.05, "all methods": {"on_each_member's_sign": {"agree": 8, "disagree": 0}, "on_each_pair's_order": {"agree": 24, "disagree": 1, "too_close_to_tell": 3}}, "PBE0-D3(BJ) against ωB97M-V": {"on_each_member's_sign": {"agree": 8, "disagree": 0}, "on_each_pair's_order": {"agree": 25, "disagree": 0, "too_close_to_tell": 3}, "mean_difference": -0.0275, "mean_absolute_difference_as_percent_of_the_mean_size": 1.3, "mean_absolute_difference_in_changes_between_members_as_percent_of_their_mean_size": 7.9}, "r²SCAN-D4 against ωB97M-V": {"on_each_member's_sign": {"agree": 8, "disagree": 0}, "on_each_pair's_order": {"agree": 25, "disagree": 0, "too_close_to_tell": 3}, "mean_difference": 0.101, "mean_absolute_difference_as_percent_of_the_mean_size": 3.2, "mean_absolute_difference_in_changes_between_members_as_percent_of_their_mean_size": 12.0}, "B2GP-PLYP-D3(BJ) against ωB97M-V": {"on_each_member's_sign": {"agree": 8, "disagree": 0}, "on_each_pair's_order": {"agree": 24, "disagree": 1, "too_close_to_tell": 3}, "mean_difference": 0.545, "mean_absolute_difference_as_percent_of_the_mean_size": 16.0, "mean_absolute_difference_in_changes_between_members_as_percent_of_their_mean_size": 21.4}}}]}